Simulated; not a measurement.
{"formula": "FePd2", "space_group": "I4/mmm", "property": "optical response and colour of a metal", "method": {"name": "r²SCAN", "program": "dft", "known_error": "In our tests on 21 metals, its reflectance near 633 nm missed the measured one by 4 percentage points in the median, but by 19 to 28 in copper, TiN and AuAl₂, and in an earlier test by 38 in VN."}, "notes": ["The spectrum is that of independent particles, without local fields or spin–orbit coupling. The free electrons' damping isn't calculated, but taken as 0.1 eV. The transitions between bands are smeared by 0.1 eV, and their lifetimes, which would smooth peaks and dips, are left out.", "A reflectance is a flat surface's at normal incidence, and the colour is that of its mirror reflection in daylight. They and ε are means over polarisations. The film is free-standing and has that mean ε, and the sunlight is AM1.5G. The sphere is far smaller than the wavelength, and a value for a range is a mean over photon energy.", "These are the figures of the magnetic order that is given, and can change much with that order. The plasma energy and colour can be far off if the moments are false.", "The lowest plasmon is taken as the first energy at which ε₁ rises through zero with an ε₂ under 2, or under 5 if that zero is sharp. The strongest peak of energy loss can lie far higher. Over 8 eV ε₁ often grazes zero, so the plasmon can be many eV wide, and another zero could have counted. Its energy hasn't been tested against measurement.", "The remaining notes are on the crystal's structure and ground state.", "r²SCAN can give a metal moments that are too large, or that the real one lacks, and can choose the wrong order."], "structure": {"cell": {"a": 2.745, "c": 11.269}, "sites": [["Fe", "2a", 0, 0, 0], ["Pd", "4e", 0, 0, 0.3418]], "relaxed_in": "r²SCAN", "starting_structure": "a calculated one from the Alexandria database"}, "values": {"unscreened_plasma_energy_of_free_electrons_eV": 6.8, "least_unscreened_plasma_energy_over_polarisations_eV": 5.89, "polarisation_of_plasmon_and_onset": "across c", "lowest_plasmon_eV": 8.4, "interband_onset_eV": null, "reflectance_percent": {"450 nm": 59, "550 nm": 64, "633 nm": 66, "650 nm": 66}, "permittivity_at_633_nm": {"ε1": -11, "ε2": 23}, "interband_ε2": {"0.5 eV": 48, "0.75 eV": 29, "1 eV": 20, "1.25 eV": 28, "1.5 eV": 29, "2 eV": 22, "3 eV": 13, "5 eV": 5.4}, "plasmonic_quality_−ε1/ε2_at_633_nm": 0.46, "colour_CIELAB": {"L*": 84, "a*": 1, "b*": 4, "C*": 4}, "sunlight_absorbed_by_an_opaque_piece_percent": 32, "daylight_through_a_10_nm_film_percent": 21, "width_of_hyperbolic_range_eV": 0.0, "absorption_of_a_small_sphere_in_water_um2_per_um3": {"400 to 700 nm": 15, "700 to 1350 nm": 4.2}, "mean_interband_ε2_from_800_to_2500_nm": 28}, "ground_state": {"method": "r²SCAN", "program": "dft", "energy_above_hull_meV_per_atom": 0, "magnetic_order": "ferromagnetic"}, "notes_on_the_results": {"notes": ["The free electrons' plasma energy is 6.80 eV (7.2 across c and 5.9 along c). The plasmon is given for light polarised across c, where the crystal conducts best. With the transitions between bands, the lowest plasmon lies at 8.40 eV, where that polarisation's ε₁ rises through zero and ε₂, with the free electrons' part, is 1.9.", "Up to 8 eV, the mean ε₂ of the transitions between bands has a local peak of 30 at 1.4 eV. For light polarised across c, the ε₂ of the transitions between bands is already over 1 at 0.3 eV, the lowest energy that is looked at, so no onset is given. A clear window, in which it stays under 1 just above the plasmon, is looked for only where the plasmon lies under 5 eV.", "At 633 nm, depending on the polarisation, it reflects 65% across c and 68% along c, a contrast of 2 points by the unrounded values.", "The absorption of a small sphere of it in water has no strong, clear peak between 0.5 and 5 eV, but rises to 98 μm² per μm³ by 5 eV. The sphere's plasmon needs ε₁ near −3.5 and a small ε₂."]}, "run_times": {"this_property": ["r²SCAN single point with independent-particle optics (3 atoms, 4,608 k-points, 29 empty bands, spin-polarised): 4.7 min on 4 vCPUs (AMD EPYC)."]}}